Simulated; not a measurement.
{"material": "amorphous MgAl₂O₄", "nominal_atomic_percent": {"Al": 28.57, "Mg": 14.29, "O": 57.14}, "how_its_cells_were_made": "The learned potential PET-MAD-S 1.6 cooled 6 melts of about 98 atoms (starting temperature 3000 to 3400 K) at 66 to 74 K/ps, with its pressure corrected to DFT's, to 45% of their starting temperature, and then to 300 K in a few ps. VASP, in r²SCAN+rVV10 without spin, then relaxed each glass's atoms and volume at 0 K. Springs kept the hot anions from pairing. So fast a quench leaves more disorder than a real glass has, and the composition may really crystallise or unmix.", "cell": "Number 1 of 6. One cell's values scatter about the glass's.", "atoms_in_the_cell": {"Al": 28, "Mg": 14, "O": 56}, "structure": {"method": "A learned potential's quench, last relaxed in r²SCAN+rVV10 by our DFT code.", "cubic_cell_side_angstrom": 10.402, "positions_angstrom": {"Al": [[7.05, 2.05, 5.36], [5.79, 4.34, 4.26], [6.9, 5.3, 1.55], [8.33, 6.89, 9.48], [0.04, 5.32, 4.82], [4.08, 9.46, 3.85], [4.97, 6.85, 3.88], [3.41, 5.7, 8.53], [8.79, 3.89, 3.36], [0.67, 2.06, 3.61], [9.92, 9.26, 7.98], [4.61, 2.96, 7.42], [0.25, 1.31, 9.8], [2.56, 4.61, 3.09], [6.26, 4.57, 9.19], [5.82, 1.53, 10.04], [6.58, 7.96, 0.67], [1.47, 10.27, 4.63], [5.08, 1.99, 2.15], [9.68, 8.14, 5.34], [2.74, 3.17, 0.22], [3.96, 9.48, 1.18], [1.83, 3.72, 7.63], [8.51, 9.82, 0.02], [3.35, 0.48, 9.26], [4.07, 8.71, 6.66], [9.97, 2.38, 6.21], [0.51, 6.52, 7.66]], "Mg": [[3.14, 6.18, 5.82], [6.69, 10.17, 2.76], [1.1, 6.13, 0.49], [1.92, 7.46, 3.4], [8.24, 1.72, 8.47], [6.05, 9.43, 8.55], [9.38, 4.24, 8.95], [3.59, 2.18, 4.9], [7.14, 9.17, 5.33], [9.11, 7.3, 2.52], [4.08, 6.26, 0.98], [2.54, 8.31, 8.95], [1.09, 9.54, 1.56], [8.49, 2.27, 1.2]], "O": [[6.62, 1.54, 1.37], [7.37, 3.54, 4.41], [9.95, 0.23, 0.63], [4.55, 1.69, 8.61], [7.89, 6.68, 0.94], [2.61, 4.11, 9.15], [4.88, 10.31, 10.2], [7.34, 0.32, 9.41], [4.84, 5.52, 5.14], [3.22, 0.17, 4.95], [6.74, 2.89, 9.25], [3.01, 2.98, 6.63], [1.97, 1.7, 9.88], [2.51, 9.62, 0.07], [0.87, 8.64, 4.78], [2.16, 3.01, 3.71], [8.49, 8.21, 4.11], [7.78, 5.35, 8.8], [9.66, 2.48, 2.73], [5.66, 8.54, 3.77], [5.49, 2.62, 5.95], [10.12, 0.55, 8.31], [3.57, 6.12, 2.84], [5.64, 5.23, 0.32], [1.91, 5.49, 7.27], [0.56, 1.25, 5.32], [3.62, 7.95, 5.02], [3.74, 7.18, 7.57], [3.29, 9.76, 7.89], [7.6, 9.2, 1.37], [1.71, 5.64, 4.38], [7.94, 4.01, 1.76], [4.77, 3.16, 3.41], [4.87, 4.64, 8.1], [8.89, 9.02, 6.62], [9.18, 8.5, 9.44], [9.46, 2.6, 9.92], [8.31, 2.04, 6.59], [0.91, 8.19, 7.87], [5.73, 9.18, 6.69], [6.2, 5.74, 3.09], [4.94, 7.98, 1.13], [4.29, 2.5, 0.69], [0.16, 3.33, 7.59], [10.2, 6.02, 9.23], [10.02, 6.47, 6.11], [4.67, 0.27, 2.53], [7.02, 0.58, 4.47], [2.94, 8.91, 2.58], [9.45, 5.55, 3.41], [6.74, 7.82, 9.36], [2.11, 4.43, 1.34], [1.16, 0.47, 3.0], [10.03, 3.64, 4.97], [2.8, 6.6, 9.95], [0.58, 7.54, 1.81]]}}, "density": {"method": "The volume that VASP's r²SCAN+rVV10 gave after the learned potential's quench.", "known_error": "It was 4% from the measured density (root mean square) in 45 oxide glasses and dense films.", "g_per_cm3": 2.94}, "thermal_conductivity": {"method": "Calculated by the harmonic theory of Allen and Feldman, in r²SCAN+rVV10 without spin, by our plane-wave PAW DFT code. That relaxed the cell's atoms again at its volume, to 0.003 eV/Å, and found its force constants by perturbation theory, at 500 eV and Γ. They were interpolated to 4×4×4 wavevectors, with the long-ranged forces of the Born charges. A mode's diffusivity sums its couplings to the others by the heat flux, and we gave that sum's delta function a Gaussian's standard deviation of 1.5 meV, which is four spacings of the lower half of the modes. The modes have Bose–Einstein statistics, and the structure is frozen at every temperature. Anharmonicity, the long free paths of sound waves, any electrons' heat and a film's interfaces are left out.", "known_error": "It usually reads low, and it failed its check on films. For about 55 bulk oxide glasses at room temperature, it gave a median 0.8 of the measured value, and 0.65 to 1.1 for eight in ten. About a quarter of those were measured as diffusivities, which we multiplied by our own heat capacities. For 19 oxide and nitride films the median was 0.8 too, but that range was 0.5 to 1.6, and it predicted the changes between one laboratory's films no better than assuming none. In–Zn and In–Ga–Zn oxides read 0.45 to 0.75, and no oxide of Hf or Zr could be checked. Other temperatures are nearly unchecked, and the cold values can be much lower still, as Si₃N₄'s was at 100 K.", "at_300_k_w_per_m_k": 1.42, "along_x_y_and_z_at_300_k_w_per_m_k": [1.31, 1.6, 1.35], "by_temperature_w_per_m_k": {"100 K": 0.576, "150 K": 0.895, "200 K": 1.13, "250 K": 1.3, "300 K": 1.42, "400 K": 1.57, "500 K": 1.66, "600 K": 1.72}}, "dielectric_response": {"method": "Perturbation theory in r²SCAN+rVV10 by our DFT code, on a shifted 2×2×2 mesh, with the ions' part from the harmonic modes at Γ. One soft mode can dominate that part in a cell.", "known_error": "These weren't themselves checked against measurements. In 356 oxide cells both constants were a median 2% above those of a method in VASP, whose static constant erred by about 25% against measured oxides. That one was 1.6 to 1.8 times too high for five of nine films with much La or Zr, and only 0.4 to 0.6 of the four highest measured constants, those of Nb₂O₅, SrTa₂O₆, LaLuO₃ and a bismuth borate.", "electronic_dielectric_constant": 2.72, "static_dielectric_constant": 8.04, "mean_born_charges_e": {"Al": 2.63, "Mg": 1.98, "O": -1.81}}, "run_times": ["r²SCAN+rVV10 relaxation, perturbation theory with a field and Allen–Feldman sums in our DFT code (98 atoms): 380 s on 16 vCPUs (AMD EPYC)."]}